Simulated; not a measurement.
{"formula": "Rb2KSbSe4", "space_group": "I-42m", "property": "relaxed structure and formation energy", "method": {"name": "r²SCAN+rVV10", "program": "dft"}, "notes": ["A learned potential took the relaxation's first steps, and DFT finished it. No distortion of lower symmetry was looked for, except any that an order of spins or orbitals brings, so the crystal may be unstable against one.", "The values with spin–orbit coupling rest on a further run, with no atom moved. All the others leave it out.", "The hull is built from a list of measured and predicted phases of these elements, in the same method. Most of those were relaxed by a learned potential and then loosely by DFT, which in a few left the potential's cell as it was.", "Our list of phases has no other structure of this formula, so none was compared.", "The gap in r²SCAN+rVV10 is typically 20 to 30% too narrow, by our tests."], "values": {"formation_energy_eV_per_atom": -1.023, "energy_above_hull_meV_per_atom": 8, "cohesive_energy_eV_per_atom": 3.05, "band_gap_eV": 1.85, "gap_is_direct": true, "least_direct_gap_eV": 1.85, "density_g_per_cm3": 4.01, "volume_Å3_per_atom": 33.53, "magnetic_order": "none", "formation_energy_with_spin_orbit_eV_per_atom": -1.021, "band_gap_with_spin_orbit_eV": 1.8, "least_direct_gap_with_spin_orbit_eV": 1.8, "dimensions_of_bonding": 3, "is_polar": false, "nearest_neighbours_Å": {"Sb–Se": 2.51, "K–Se": 3.23, "Rb–Se": 3.37}, "neighbours": {"Rb": "8 Se (4 at 3.37 and 4 at 3.94 Å) [RbSe₈ triangular dodecahedron]", "K": "8 Se (4 at 3.23 and 4 at 4.05 Å) and 2 Sb at 3.97 Å [distorted KSe₈ triangular dodecahedron]", "Sb": "4 Se at 2.51 Å [SbSe₄ tetrahedron]", "Se": "1 Sb at 2.51 Å, 2 K at 3.23 and 4.05 Å and 4 Rb (2 at 3.37 and 2 at 3.94 Å)"}, "shortest_distances_of_other_pairs_Å": {"Rb–Rb": 3.97}, "lowest_mixture_of_other_formulas": [{"formula": "Rb3SbSe4", "space_group": "Pnma", "share_of_atoms": 0.667, "formation_energy_eV_per_atom": -1.032, "structure_is_from": "the Materials Project"}, {"formula": "K3SbSe4", "space_group": "R3c", "share_of_atoms": 0.333, "formation_energy_eV_per_atom": -1.027, "structure_is_from": "the Materials Project"}], "energy_above_that_mixture_meV_per_atom": 8}, "structure": {"cell": {"a": 8.217, "c": 7.946}, "sites": [["Rb", "4c", 0, 0.5, 0], ["K", "2a", 0, 0, 0], ["Sb", "2b", 0, 0, 0.5], ["Se", "8i", 0.175, 0.175, 0.3157]], "relaxed_in": "r²SCAN+rVV10", "before_relaxation": {"source": "a calculated one from the Alexandria database", "space_group": "I-42m", "cell": {"a": 8.463, "c": 8.176}, "sites": [["Rb", "4c", 0, 0.5, 0], ["K", "2a", 0, 0, 0], ["Sb", "2b", 0, 0, 0.5], ["Se", "8i", 0.1717, 0.1717, 0.3192]]}}, "notes_on_the_results": {"notes": ["The formation energy is relative to bcc Rb, bcc K, rhombohedral Sb and trigonal Se.", "No moments survive from a start with parallel spins.", "The band gap is direct, at the zone-boundary point k = (1, 0, 0). Here k is in the reciprocal axes of the conventional cell."], "on_the_method": {"known_error": "On compounds with a large volume per atom in our tests, it missed measured formation enthalpies by 0.06 eV per atom and volumes by 1.7% on average. Its competing phases and elements may have used any of our builds. Put on one zero, their energies agreed within 0.13 meV per atom in nine of ten, but about one magnetic run in fifty ended in another state."}}, "run_times": {"relaxation_and_ground_state": ["The learned potential PET-MAD, first guess at the structure, which DFT may not use (8 atoms): 12 s on 4 vCPUs (AMD EPYC).", "r²SCAN+rVV10 single point, 3 runs (8 atoms): from 8 s (3×3×3 k-mesh) to 20 s (32 k-points, spin-polarised) on 4 vCPUs (Intel Xeon), summing to 45 s.", "r²SCAN+rVV10 relaxation (8 atoms, 32 k-points, 6 steps): 21 s on 4 vCPUs (Intel Xeon).", "r²SCAN+rVV10 single point with band energies, 2 runs (8 atoms, 32 k-points): 9 s (bands at 3 k-points) and 17 s (bands at 37 k-points) on 4 vCPUs (Intel Xeon).", "r²SCAN+rVV10+SOC single point with band energies (8 atoms, 3×3×3 k-mesh, bands at 7 k-points): 9 s on 16 vCPUs (Intel Xeon).", "Together these used 9.3 vCPU-minutes."]}}